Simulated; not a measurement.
{"formula": "BaPtGa4", "space_group": "Pmma", "property": "relaxed structure and formation energy", "method": {"name": "r²SCAN", "program": "dft", "known_error": "On alloys and other crystals with few anions or none in our tests, it missed measured formation enthalpies by 0.05 eV per atom and volumes by 1.5% on average. Its competing phases and elements may have used any of our builds. Put on one zero, their energies agreed within 0.13 meV per atom in nine of ten, but about one magnetic run in fifty ended in another state."}, "notes": ["A learned potential took the relaxation's first steps, and DFT finished it. No distortion of lower symmetry was looked for, except any that an order of spins or orbitals brings, so the crystal may be unstable against one.", "The values with spin–orbit coupling rest on a further run, with no atom moved. All the others leave it out.", "The hull is built from a list of measured and predicted phases of these elements, in the same method. Most of those were relaxed by a learned potential and then loosely by DFT, which in a few left the potential's cell as it was.", "In our tests the cohesive energies of 22 transition metals missed by 0.4 eV per atom on average, and a compound carries its elements' errors in proportion.", "The states at the Fermi level are averaged over about 0.1 eV.", "A label such as Ga1 counts that element's sites, in the structure's order.", "The formation energy is relative to bcc Ba, fcc Pt and α-Ga.", "Our list of phases has no other structure of this formula, so none was compared."], "structure": {"cell": {"a": 7.887, "b": 4.145, "c": 7.961}, "sites": [["Ba", "2e", 0.25, 0, 0.401], ["Pt", "2e", 0.25, 0, 0.8281], ["Ga", "2a", 0, 0, 0], ["Ga", "2f", 0.25, 0.5, 0.0639], ["Ga", "4j", 0.0638, 0.5, 0.7344]], "relaxed_in": "r²SCAN", "before_relaxation": {"source": "a guess, made by putting other elements into a known structure and scaling its cell", "space_group": "Pmma", "cell": {"a": 8.069, "b": 4.156, "c": 7.693}, "sites": [["Ba", "2e", 0.25, 0, 0.4043], ["Pt", "2e", 0.25, 0, 0.8308], ["Ga", "2a", 0, 0, 0], ["Ga", "2f", 0.25, 0.5, 0.0563], ["Ga", "4j", 0.0697, 0.5, 0.7309]]}}, "values": {"formation_energy_eV_per_atom": -0.561, "energy_above_hull_meV_per_atom": 94, "cohesive_energy_eV_per_atom": 3.74, "band_gap_eV": 0.0, "states_at_fermi_level_per_eV_per_atom": 0.27, "unenhanced_sommerfeld_coefficient_mJ_per_K2_per_mol_of_atoms": 0.64, "density_g_per_cm3": 7.8, "volume_Å3_per_atom": 21.69, "magnetic_order": "none", "formation_energy_with_spin_orbit_eV_per_atom": -0.555, "band_gap_with_spin_orbit_eV": 0.0, "states_at_fermi_level_with_spin_orbit_per_eV_per_atom": 0.27, "dimensions_of_bonding": 3, "is_polar": false, "nearest_neighbours_Å": {"Pt–Ga": 2.4, "Ba–Ga": 3.39}, "neighbours": {"Ba": "12 Ga at 3.39 to 3.75 Å and 1 Pt at 3.40 Å", "Pt": "8 Ga (2 at 2.40, 4 at 2.65 and 2 at 2.80 Å) and 1 Ba at 3.40 Å", "Ga1": "2 Pt at 2.40 Å (180° apart), 8 Ga (4 at 2.91 and 4 at 3.00 Å) and 2 Ba at 3.75 Å", "Ga2": "2 Pt at 2.80 Å, 8 Ga (4 at 2.91, 2 at 2.95 and 2 at 3.01 Å) and 2 Ba at 3.39 Å [distorted cuboctahedron]", "Ga3": "2 Pt at 2.65 Å (103° apart), 5 Ga at 2.94 to 3.01 Å and 4 Ba (2 at 3.40 and 2 at 3.67 Å)"}, "lowest_mixture_of_other_formulas": [{"formula": "BaPt2Ga4", "space_group": "Pnma", "share_of_atoms": 0.583, "formation_energy_eV_per_atom": -0.76, "structure_is_by_analogy": true}, {"formula": "BaGa4", "space_group": "I4/mmm", "share_of_atoms": 0.417, "formation_energy_eV_per_atom": -0.509, "structure_is_from": "the Materials Project"}], "energy_above_that_mixture_meV_per_atom": 94}, "notes_on_the_results": {"notes": ["No moments survive from a start with parallel spins.", "Its electrons could fill whole bands, but these overlap the next by at least 1.90 eV."]}, "run_times": {"relaxation_and_ground_state": ["The learned potential PET-MAD, first guess at the structure, which DFT may not use (12 atoms): 11 s on 4 vCPUs (Intel Xeon).", "r²SCAN single point, 3 runs (12 atoms): from 10 s (144 k-points, light settings) to 17 s (32 k-points, spin-polarised) on 4 vCPUs (AMD EPYC), summing to 43 s.", "r²SCAN single point (12 atoms, 350 k-points): 8 s on 16 vCPUs (AMD EPYC).", "r²SCAN relaxation, 2 runs (12 atoms, 6 steps): 15 s (350 k-points) and 19 s (160 k-points) on 16 vCPUs (AMD EPYC).", "r²SCAN single point with band energies (12 atoms, 192 k-points, bands at 174 k-points): 8 s on 16 vCPUs (AMD EPYC).", "r²SCAN single point with density of states (12 atoms, 72 k-points, 576-point k-mesh for the density of states): 9 s on 16 vCPUs (AMD EPYC).", "r²SCAN+SOC single point with density of states (12 atoms, 72 k-points, 576-point k-mesh for the density of states): 34 s on 16 vCPUs (Intel Xeon).", "Together these used 28 vCPU-minutes."]}}